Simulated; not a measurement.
{"formula": "Ge2SeS", "space_group": "Pmc2_1", "property": "Seebeck coefficient against doping and temperature", "of": {"carriers": "electrons"}, "method": {"name": "Boltzmann equation at a constant relaxation time, on HSE06's bands with spin–orbit coupling, as our own script fitted them to its levels and r²SCAN's", "program": "The DFT code and BoltzTraP2 26.3.1", "known_error": "In our only tests with gaps over 1 eV in r²SCAN, on three oxides and TiCoSb, whose gaps reach 2.2 eV, it fell short of all 14 measured coefficients, typically by a third. Our checks add no k-points between the lines that a note describes, so a value can occasionally be off by several times what they show, above all where many bands cross near an edge, as in a supercell."}, "notes": ["Each mass is that of one parabolic band with as many electrons and the same conductivity or Seebeck coefficient.", "The values without an axis are for grains of all orientations side by side.", "While one sign of carrier conducts, the coefficient depends on how the relaxation time changes with energy, and not on its length. The second set of values has scattering in proportion to the density of states, which in doped crystals missed measurements by more, nearly always falling short, and sometimes had the wrong sign.", "The highest power factor is sought among the dopings of 10¹⁷ to 10²¹ per cm³ that give the coefficient the carriers' own sign, and leave the Fermi level within 0.5 eV of the gap.", "Doping only moves the Fermi level in the static crystal's bands, which is crude at 10²¹ per cm³. Phonon drag and polarons are left out, and whether the crystal can be so doped or so heated isn't calculated.", "The remaining notes are on the crystal's structure and ground state.", "The gap in r²SCAN+rVV10 is typically 20 to 30% too narrow, by our tests."], "values": {"net_doping_per_cm3": [1e+18, 1e+19, 1e+20, 1e+21], "seebeck_coefficient_microvolt_per_K": {"300 K": [-571, -375, -189, -50], "600 K": [-659, -461, -266, -97], "900 K": [-709, -511, -314, -134]}, "seebeck_coefficient_with_scattering_by_density_of_states_microvolt_per_K": {"300 K": [-450, -264, -135, -28], "600 K": [-594, -398, -215, -61], "900 K": [-654, -457, -264, -92]}, "seebeck_coefficient_by_axis_microvolt_per_K": {"a": {"300 K": [-572, -376, -191, -53], "600 K": [-664, -466, -271, -103], "900 K": [-717, -519, -323, -145]}, "b": {"300 K": [-569, -372, -185, -48], "600 K": [-654, -456, -261, -99], "900 K": [-707, -509, -313, -139]}, "c": {"300 K": [null, null, -191, -50], "600 K": [-660, -462, -267, -93], "900 K": [-707, -509, -312, -128]}}, "conductivity_over_relaxation_time_1e18_per_ohm_m_s": {"300 K": [0.065, 0.65, 6.4, 58], "600 K": [0.061, 0.61, 6.0, 56], "900 K": [0.058, 0.58, 5.7, 53]}, "conductivity_over_relaxation_time_by_axis_1e18_per_ohm_m_s": {"a": {"300 K": [0.034, 0.34, 3.3, 32], "600 K": [0.033, 0.33, 3.2, 31], "900 K": [0.032, 0.32, 3.2, 31]}, "b": {"300 K": [0.059, 0.59, 5.8, 47], "600 K": [0.054, 0.54, 5.3, 46], "900 K": [0.05, 0.5, 4.9, 46]}, "c": {"300 K": [null, null, 10, 94], "600 K": [0.097, 0.97, 9.6, 89], "900 K": [0.092, 0.92, 9.1, 84]}}, "undoped_seebeck_coefficient_microvolt_per_K": {"900 K": -366}, "undoped_seebeck_coefficient_with_scattering_by_density_of_states_microvolt_per_K": {"900 K": -257}, "undoped_seebeck_coefficient_by_axis_microvolt_per_K": {"a": {"900 K": 54}, "b": {"900 K": -471}, "c": {"900 K": -538}}, "undoped_conductivity_over_relaxation_time_1e18_per_ohm_m_s": {"900 K": 0.0013}, "undoped_conductivity_over_relaxation_time_by_axis_1e18_per_ohm_m_s": {"a": {"900 K": 0.00099}, "b": {"900 K": 0.001}, "c": {"900 K": 0.0018}}, "undoped_carriers_of_each_sign_per_cm3": {"900 K": 1.5e+16}, "fermi_level_above_the_conduction_band_bottom_eV": {"300 K": [-0.08, -0.02, 0.05, 0.21], "600 K": [-0.25, -0.13, 0.0, 0.2], "900 K": [-0.43, -0.25, -0.07, 0.18]}, "conductivity_mass_in_electron_masses": {"300 K": [0.43, 0.43, 0.44, 0.49], "600 K": [0.46, 0.46, 0.47, 0.51], "900 K": [0.49, 0.49, 0.49, 0.53]}, "seebeck_mass_in_electron_masses": {"300 K": [1.8, 1.8, 1.9, 1.7], "600 K": [1.8, 1.8, 1.8, 1.7], "900 K": [1.8, 1.8, 1.8, 1.7]}, "highest_power_factor_over_relaxation_time_1e10_W_per_m_K2_s": {"300 K": 24, "600 K": 58, "900 K": 97}, "doping_at_that_power_factor_per_cm3": {"300 K": 2e+20, "600 K": 4e+20, "900 K": 8e+20}, "seebeck_coefficient_at_that_power_factor_microvolt_per_K": {"300 K": -149, "600 K": -149, "900 K": -147}, "gap_of_these_bands_eV": 1.51}, "structure": {"cell": {"a": 3.703, "b": 4.499, "c": 10.748}, "sites": [["Ge", "2a", 0, 0.1086, 0], ["Ge", "2b", 0.5, 0.3558, 0.2485], ["Se", "2a", 0, 0.2617, 0.7685], ["S", "2b", 0.5, 0.2392, 0.4682]], "relaxed_in": "r²SCAN+rVV10", "starting_structure": "a calculated one from the Materials Project"}, "ground_state": {"method": "r²SCAN+rVV10", "program": "dft", "energy_above_hull_meV_per_atom": 31, "magnetic_order": "none"}, "notes_on_the_results": {"notes": ["The bands are r²SCAN's, corrected by a fit to HSE06's own levels at 54 k-points. Near the edges the fit misses a point that is left out of it by about 10 meV, on average.", "The bands have a gap of 1.51 eV, against a gap of 1.25 eV in r²SCAN with spin–orbit coupling.", "Within 0.3 eV of their bottom, the conduction bands have minima at a point near k = (0.5, 0.12, 0) (2 valleys), at a point near k = (0.34, 0, 0.11) (2 valleys, 0.04 eV higher), at Γ (one valley, 0.04 eV higher), at a point near k = (0.5, 0.13, 0) (2 valleys, with one spin, 0.09 eV higher) and further off at other points. Here k is in the reciprocal axes of the conventional cell. Valleys with a barrier of under 15 meV between them count as one. Where the coupling parts the spins, a valley that is named for a point may lie beside it. Where two bands cross, the interpolation can make the crossing look like a valley.", "The sums count the calculated bands' states within 1.2 eV of the band edges, with BoltzTraP2's limit on the Fermi function's argument (fd._FD_XMAX) set to 60. For the second set, our script finds the mean squared velocity at each energy in bins of 0.005 meV, on up to eight randomly shifted k-meshes.", "BoltzTraP2 interpolated the bands from 2,030 k-points that symmetry leaves distinct, and misses further points near the edges by about 3 meV. The crystal's lattice planes lie up to 10.7 Å apart, so each k-point near a band edge was put on a line of 12 across the zone, at right angles to those planes. As a check, the sums were repeated with lines of half as many, and with a Fourier series that is smoother from one line to the next, each time with other random shifts. That changes the given tables of Seebeck coefficients and conductivities by 5% or less, with a coefficient's size taken as at least 86 μV/K and at most 500. Any that it changes by over 5%, or doesn't give, is null, as is an axis's coefficient wherever its conductivity is. So is any mass or power factor that rests on one, or itself changes by over 10%, or whose best doping isn't settled.", "The undoped values hang on the gap, and the coefficient above all on the assumption that electrons and holes have the same relaxation time. At 900 K they hold only for a perfect crystal, since a real one's defects can outnumber so few carriers. At 300 and 600 K so few carriers cross the gap that they aren't given."]}, "run_times": {"this_property": ["r²SCAN single point, 2 runs (8 atoms): 10 s (60 k-points) and 10 s (210 k-points) on 4 vCPUs (Intel Xeon 6975P-C).", "r²SCAN single point with band energies, 4 runs (8 atoms, 60 k-points): from 6 s (bands at 10 k-points) to 17 s (bands at 84 k-points) on 4 vCPUs, summing to 38 s.", "r²SCAN+SOC single point with band energies, 19 runs (8 atoms, 60 k-points): from 16 s (bands at 18 k-points) to 47 s (bands at 137 k-points) on 16 vCPUs, summing to 11 min.", "r²SCAN+SOC single point with band energies, 2 runs (8 atoms, 60 k-points): 23 s (bands at 4 k-points) and 30 s (bands at 12 k-points) on 4 vCPUs (AMD EPYC).", "Gaussian-process model of a hybrid's correction to the bands, 4 runs: 3 to 4 s each on 4 vCPUs (Intel Xeon), summing to 14 s.", "HSE06+SOC single point with band energies, 3 runs (8 atoms, 30 k-points, light settings): from 1.9 min (bands at 12 k-points) to 2.8 min (bands at 18 k-points) on 16 vCPUs (AMD EPYC), summing to 6.8 min.", "BoltzTraP2, band interpolation and Boltzmann transport, 3 runs (8 atoms, 18 bands): from 82 s to 2.1 min (both of those: 2,030 irreducible k-points) on 4 vCPUs (AMD EPYC), summing to 5.4 min.", "BoltzTraP2, band interpolation and search for valleys (8 atoms, 18 bands, 664 irreducible k-points): 28 s on 4 vCPUs (AMD EPYC).", "Together these used 5.2 vCPU-hours."]}}